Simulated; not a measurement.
{"formula": "ScVO4", "space_group": "I4_1/a", "property": "lattice thermal conductivity", "of": {"temperature_K": 600}, "method": {"name": "the phonons' Boltzmann equation with three-phonon, four-phonon and isotope scattering, and wave-like tunnelling between branches, on forces from r²SCAN", "program": "The DFT code, phono3py 4.13 and FourPhonon 1.3, with our own scripts for the force constants", "known_error": "In our test of r²SCAN near 300 K on 7 crystals with such strongly damped phonons, it was typically a factor of 1.4 from the measured value, and mostly too low."}, "notes": ["The crystal is taken as perfectly ordered, and any mixing of its elements on one kind of site, as in a solid solution, would usually lower the conductivity, and greatly if their masses differ widely.", "The conductivity is a mean over directions, for the perfect lattice as it is at 0 K, whether or not that survives to this temperature.", "The force constants were fitted to the forces in 118 randomly displaced supercells, with Born charges found by perturbation theory with r²SCAN.", "The strongest bonds set the cubic forces' share, which says little of a loosely held atom.", "The carriers' medians are weighted by the heat that each mode carries, and that of the free path needn't be the product of the other two. These medians follow whichever modes still carry the heat, so more scattering can raise them.", "Branches are counted from the lowest at each wavevector.", "The phonons' mesh has 810 wavevectors, and a listed mode's share of the heat is that of all its equivalent wavevectors together. The modes nearest Γ also stand for the longer waves that the mesh misses, so their shares, and those of the lowest frequencies, depend on the mesh.", "Tunnelling between branches is in the conductivity, and is left out of the shares of the heat and of the medians. Tunnelling isn't calculated again for any figure in grains, with one isotope or without four-phonon scattering.", "The grains' walls are taken to scatter every phonon.", "Wavevectors q are in the reciprocal axes of the conventional cell.", "The remaining notes are on the crystal's structure and ground state.", "In our tests on thirteen oxides of pentavalent V, the gap in r²SCAN was from 13% narrower than the measured one to 30% wider, and more often wider."], "caution": "Some of these results are doubtful; see the notes after them.", "structure": {"origin_choice": 2, "cell": {"a": 4.851, "c": 10.621}, "sites": [["Sc", "4a", 0, 0.25, 0.125], ["V", "4b", 0, 0.25, 0.625], ["O", "16f", 0.1617, 0.0111, 0.2928]], "relaxed_in": "r²SCAN", "starting_structure": "a calculated one from the Open Quantum Materials Database"}, "values": {"conductivity_W_per_m_K": 3.3, "conductivity_by_axis_W_per_m_K": {"a": 3.6, "b": 3.6, "c": 2.7}, "isotopically_pure_conductivity_W_per_m_K": 3.3, "conductivity_in_100_nm_grains_W_per_m_K": 3.1, "lattice_thermal_diffusivity_mm2_per_s": 0.91, "isochoric_heat_capacity_MJ_per_m3_K": 3.62, "heat_carriers": {"median_free_path_nm": 2.8, "median_speed_km_per_s": 3.3, "median_lifetime_ps": 0.79, "percent_of_heat_capacity_that_carries_half_the_heat": 2.5}, "frequency_below_which_heat_is_carried_cm-1": {"50%": 122, "90%": 405}, "percent_of_heat_by_frequency_cm-1": {"0 to 100": 43, "100 to 200": 30, "200 to 300": 12, "300 to 400": 5, "400 to 500": 4, "500 to 600": 0, "600 to 700": 0, "700 to 800": 3, "over 800": 3}, "percent_of_heat_by_branch": {"1": 20, "2": 22, "3": 19, "4": 4, "5": 3, "6": 3, "7 to 36": 30}, "modes_that_carry_the_most_heat": [{"branch": 3, "at": "q = (1/9, 0, 0)", "equivalent_wavevectors": 4, "frequency_cm-1": 65, "speed_km_per_s": 8.5, "lifetime_ps": 3.7, "percent_of_heat": 3.8}, {"branch": 3, "at": "q = (1/9, 0, 1/5)", "equivalent_wavevectors": 8, "frequency_cm-1": 75, "speed_km_per_s": 7.6, "lifetime_ps": 2.2, "percent_of_heat": 2.9}, {"branch": 1, "at": "q = (1/9, 0, 0)", "equivalent_wavevectors": 4, "frequency_cm-1": 21, "speed_km_per_s": 5.2, "lifetime_ps": 6.2, "percent_of_heat": 2.4}, {"branch": 2, "at": "q = (1/9, 0, 1/5)", "equivalent_wavevectors": 8, "frequency_cm-1": 42, "speed_km_per_s": 4.3, "lifetime_ps": 5.0, "percent_of_heat": 2.2}, {"branch": 2, "at": "q = (1/9, 1/9, 0)", "equivalent_wavevectors": 4, "frequency_cm-1": 46, "speed_km_per_s": 5.8, "lifetime_ps": 5.3, "percent_of_heat": 2.1}, {"branch": 1, "at": "q = (1/9, 0, 1/5)", "equivalent_wavevectors": 8, "frequency_cm-1": 30, "speed_km_per_s": 3.9, "lifetime_ps": 4.4, "percent_of_heat": 1.5}, {"branch": 3, "at": "q = (1/9, 1/9, 1/5)", "equivalent_wavevectors": 8, "frequency_cm-1": 92, "speed_km_per_s": 6.9, "lifetime_ps": 1.5, "percent_of_heat": 1.5}, {"branch": 2, "at": "q = (1/9, 1/9, 1/5)", "equivalent_wavevectors": 8, "frequency_cm-1": 54, "speed_km_per_s": 4.4, "lifetime_ps": 3.6, "percent_of_heat": 1.4}], "heat_capacity_weighted_anharmonic_linewidth_percent_of_frequency": 5.3, "cubic_forces_at_classical_thermal_displacements_percent_of_harmonic": 20, "four_phonon_percent_of_heat_carrying_phonons_scattering": 9, "tunnelling_percent_of_conductivity": 31}, "ground_state": {"method": "r²SCAN", "program": "dft", "energy_above_hull_meV_per_atom": 24, "magnetic_order": "none"}, "notes_on_the_results": {"notes": ["The conductivity would be 7% higher without four-phonon scattering, and 1% lower in the relaxation-time approximation.", "Our own correction for the longest sound waves, which phono3py's mesh samples poorly, gives 7% of the conductivity.", "At 600 K its phonons are strongly damped. Heat then also shifts their frequencies, which is left out, and can change the value by a third or more.", "A separate calculation of its harmonic spectrum, by frozen waves, found no imaginary mode at its own wavevectors.", "The remaining notes are on the crystal's structure and ground state.", "The crystal lies 24 meV per atom above another structure of this formula, a measured one (COD 4501809) in space group I4_1/amd."]}, "run_times": {"this_property": ["Drawing of randomly displaced supercells: 2 s on 4 vCPUs (Intel Xeon).", "r²SCAN single point, 34 runs (60 atoms): from 7 s (2×2×2 k-mesh) to 15 s (12 k-points) on 16 vCPUs (AMD EPYC), summing to 5.8 min.", "r²SCAN single point, 88 runs: from 6 s (36 atoms, 2×2×2 k-mesh) to 21 s (60 atoms, 6 k-points) on 4 vCPUs (AMD EPYC), summing to 19 min.", "r²SCAN DFPT permittivity and Born charges with their ground state (12 atoms, 128 k-points, 128-point k-mesh for the density and further k-points of its own for the field's response): 7 s on 16 vCPUs (AMD EPYC).", "phono3py and FourPhonon, phonon Boltzmann transport with three-phonon scattering and randomly sampled four-phonon processes, after a fit of force constants to given forces (12 atoms, 810 three-phonon q-points): 3.6 min on 16 vCPUs (AMD EPYC).", "Together these used 3.8 vCPU-hours."]}}